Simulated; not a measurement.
{"formula": "Bi4Te3", "space_group": "R-3m", "property": "surface energy and work function", "of": {"face": "(1 0 -1 4)", "termination": "half a plane of Te, with Bi at 0.52 Å beneath it as cut"}, "method": {"name": "r²SCAN+rVV10 on a slab", "program": "dft", "known_error": "In our r²SCAN tests, work functions were 0.2 eV too low on average and up to 0.7 (37 faces of 16 crystals), and five elements' mean surface energies within 21% of measurement; compounds' are untested."}, "notes": ["The surface stress is rough: in our test on one face of a metal, it went from 0.8 to 1.9 N/m with the mesh and the thickness.", "Layers, chains or molecules can stay where the learned potential left them, with forces under the limit, so the outer atoms' moves are unsure.", "The cut leaves half of one plane on each side, and a face that ends in a whole plane can have very different values.", "The cut breaks 7.5 Bi–Te (3.08 to 3.25 Å) and 1.5 Bi–Bi (3.05 Å) bonds per nm², besides 3.0 Bi–Te (3.62 Å) contacts, for the two new faces together.", "The slab is bare and stoichiometric. A learned potential (PET-OMat) chose its cut and starting positions, from which r²SCAN+rVV10 relaxed it. A reconstruction may have been missed, and no other thickness was tried.", "The values leave out spin–orbit coupling."], "caution": "The crystal's structure or ground state is in some doubt; see the notes after the results.", "structure": {"cell": {"a": 4.449, "c": 42.438}, "sites": [["Bi", "6c", 0, 0, 0.1472], ["Bi", "6c", 0, 0, 0.2863], ["Te", "3a", 0, 0, 0], ["Te", "6c", 0, 0, 0.4205]], "relaxed_in": "r²SCAN+rVV10", "starting_structure": "a measured one from the Crystallography Open Database", "slab": {"atoms": 56, "thickness_A": 14.5, "surface_cell": {"a": 8.9, "b": 15.05, "gamma": 90.0}}}, "values": {"surface_energy_J_per_m2": 0.5, "work_function_eV": 4.38, "tensile_surface_stress_averaged_over_directions_N_per_m": 0.3, "outer_atoms_move_out_from_slab_middle_A": {"Te": 0.02}}, "ground_state": {"method": "r²SCAN+rVV10", "program": "dft", "energy_above_hull_meV_per_atom": 0, "magnetic_order": "none"}, "notes_on_the_results": {"notes": ["Another cut of this face gives 0.51 J/m², as the mean of its two sides.", "The remaining notes are on the crystal's structure and ground state.", "The ground state's bands, in r²SCAN+rVV10, touch or overlap only slightly, and that functional can close a real gap."]}, "run_times": {"this_property": ["The learned potential PET-OMat, first guess at the structure, which DFT may not use (7 atoms): 10 s on 4 vCPUs (AMD EPYC).", "The learned potential PET-OMat, screening and relaxations of candidate slabs, 3 runs (at most 128 atoms): from 42 s (1 face) to 3.6 min (15 faces) on 16 vCPUs (AMD EPYC), summing to 5.1 min.", "r²SCAN+rVV10 relaxation in a fixed cell, 4 runs (cell with vacuum): from 42 s (7 atoms, 81 k-points, 5 steps) to 17 min (56 atoms, 15 k-points, 5 steps) on 16 vCPUs (AMD EPYC), summing to 28 min.", "r²SCAN+rVV10 single point (7 atoms, 169 k-points, cell with vacuum): 45 s on 4 vCPUs (Intel Xeon).", "r²SCAN+rVV10 single point, 7 runs: from 16 s (7 atoms, 845 k-points) to 21 min (56 atoms, 28 k-points, cell with vacuum) on 16 vCPUs (AMD EPYC), summing to 29 min.", "r²SCAN+rVV10 single point with band energies (7 atoms, 169 k-points, bands at 16 k-points, cell with vacuum): 68 s on 4 vCPUs (AMD EPYC).", "Together these used 17 vCPU-hours.", "These runs were for 4 cuts of its faces together."]}}